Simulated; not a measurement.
{"step": "Al(CH3)3* → Al(CH3)2* + CH3*", "covered_by": "F*, 16 in the cell, or 14.9 a nm²", "face": "RuAl(100)", "about": "Part of a network of reactions for the thermal atomic layer deposition of RuAl on itself. The slab was cut from the crystal at rev-vdW-DF2's lattice (a = 2.993 Å), and is 8.8 Å thick, with its lowest 57% of atoms held and Al outermost. In rev-vdW-DF2 it had the lowest surface energy of 8 endings of 5 low-index faces that aren't polar, each in its smallest cell, at chemical potentials midway between those of the film's equilibria with its two neighbouring solids. In rev-vdW-DF2's tests of this slab with Cl, CO and an adatom, a finer k-mesh than the energies' moved an energy of adsorption by up to 0.02 eV (0.9%), a wider cell (where the site was the same) by 0.02 eV (0.9%), and more held layers by 0.02 eV (1.2%), where the percentages are of those energies' mean size.", "method": "Plane-wave PAW DFT in our DFT code. rev-vdW-DF2 made the structures and vibrations, from starts that learned potentials proposed, and r²SCAN+rVV10, optB88-vdW and RPBE are single points on those structures. optB88-vdW is close kin to rev-vdW-DF2, so their agreement shows little. RPBE has no dispersion, so it binds large fragments too weakly, to the slab and to each other. A star marks what is adsorbed. Energies are electronic, with no zero-point energy unless they say so. PET-MAD ran with D3 dispersion. The slab is Al48Ru36, with its lowest 48 atoms held, in a cell of 1.07 nm² by 27.5 Å, with a dipole correction. Its k-mesh is 2×2 shifted for structures and 3×3 for energies, which are extrapolated from a Gaussian smearing of 0.2 eV. Each energy had a search for lower electronic states. rev-vdW-DF2's also tested for a magnet, and the other methods have spin only where it found one. In a bond or a structure the slab's atoms are marked (s) and the layer's (l), and z is from the slab's highest atom under the layer alone. Atoms count as bonded within 1.22 times the sum of their covalent radii plus 0.1 Å, and hollows of different stacking aren't told apart. Wavenumbers are with the slab held still, so by the reduced mass the stretch of a bond to one of its atoms is too low, by up to about half where that atom is much the lighter. The layer is held still too, so the stretch of a heavy atom's bond to one of its light atoms can be several times too low. The layer's copies are spectators, and whatever the equation names is added to them. Every structure has that same count, which stay whole on the slab but are arranged anew, and its energy is taken against the layer alone, as its own search arranged it, which needn't be the lowest way. What is added can squeeze the spectators into the rest of a small cell, which can cost more than on a wide face at this coverage. Only a metal atom that is added, bare or in a complex, may bond to spectators, and not if one of its ligands is their like. Any other bond to one counts as another species, and so as another step. Whether such a layer would form, or last at a process's temperature, isn't tested here. Each reactant and product is at its lowest found, in a cell of its own with the whole layer. But Al(CH3)3* was sought by landing the free molecule, so a lower form may lie behind a barrier. A path may pass through such a form, and the values still count from the given one.", "the_layer_alone_in_rev-vdW-DF2": {"copies_by_their_bonds": {"F to 2 Al": 15, "F to 1 Al": 1}, "it_rebuilds_the_face": "It moves atoms of the slab by up to about 1.0 Å."}, "search": "The learned potential PET-MAD began 18 scans and 40 guesses with the bonds half made, tried tops in 64 further arrangements of the spectators, and refined the lowest. DFT tried 3 of its lowest paths, and a lower one may exist. Moves between sites, of the spectators too, are taken to be faster than the step.", "known_errors": ["Against 15 barriers of small molecules on Ru, Rh, Ir and NiAl, derived from measurements (three are those of functionals that match molecular beams, one of them RPBE), the mean absolute error was 0.41 eV (46% of the mean size) in rev-vdW-DF2, 0.50 (55%) in r²SCAN+rVV10, 0.35 (39%) in optB88-vdW and 0.16 (18%) in RPBE. On average rev-vdW-DF2 put the 7 from the gas 0.56 eV (77%) too low, the 5 splittings on the surface 0.29 eV (31%) too low and the 3 recombinations 0.28 eV (22%) too high. In rev-vdW-DF2, 29 differences between them of over 0.2 eV (0.87 on average) were 58% off, and 86% had the right sign. So rev-vdW-DF2 missed our pass mark (0.2 eV and 25%, with differences under 50% off and 85% right in sign). RPBE met it. Trends between faces are barely tested. No measured case had a halogen, a precursor or a large ligand, or was on Mo or a silicide.", "In all 26 whole reactions that were checked against tabulated enthalpies (of metal halides, carbonyls and RuO₄), all four methods put the way from the gaseous precursor to the film too far uphill, by a mean 1.6 to 1.9 eV a molecule (47% to 57% of the mean size). Their spread doesn't show this error, and how it's shared among the steps is unknown.", "That check is of clean faces. Among spectators only two values were checked, water's binding among O on Ru and CO's barrier to burning among O on Rh (with 0.44 of a layer, against the measured 0.5), and the mean absolute error was 0.18 eV (20% of the mean size) in rev-vdW-DF2, 0.33 (37%) in r²SCAN+rVV10, 0.18 (21%) in optB88-vdW and 0.27 (30%) in RPBE. These are too few for a pass.", "A lower arrangement may exist. A fragment that is no step's reactant has seldom had such a start.", "Of 161 random states and tops on covered faces, a search twice as long from another seed found one lower by over 0.1 eV for 29 (18%), by 1.12 eV at most, and only a higher one for 25. It found one for 1 of the 2 that had none.", "In 14 random cases with no spin in the narrower cells, VASP's r²SCAN+rVV10 gave the saddles' heights over their two ends within 0.008 eV of this program's on average (1.0% of their mean size), and 0.04 eV at worst."], "outcome": "The top is a saddle that was converged on DFT's forces, with a negative curvature along its mode. DFT relaxations from its two sides gave the structures before and after it. Those could stop at 0.05 eV/Å, so either may be a shelf and no true minimum.", "top_above_the_reactants_eV": {"covered": {"rev-vdW-DF2": 0.51, "r²SCAN+rVV10": 0.48, "optB88-vdW": 0.48, "RPBE": 0.94, "range": "0.46 eV, 76% of their mean size (0.03 eV without RPBE)"}, "clean": {"rev-vdW-DF2": 0.95, "r²SCAN+rVV10": 1.13, "optB88-vdW": 0.91, "RPBE": 0.85}}, "top_above_the_free_molecule_eV": {"covered": {"rev-vdW-DF2": -0.26, "r²SCAN+rVV10": -0.37, "optB88-vdW": -0.47, "RPBE": 0.92, "range": "1.39 eV, 275% of their mean size (0.21 eV without RPBE)", "signs": "differ, but only by RPBE's"}, "clean": {"rev-vdW-DF2": -0.54, "r²SCAN+rVV10": -0.58, "optB88-vdW": -0.56, "RPBE": 0.3}}, "top_above_the_products_eV": {"covered": {"rev-vdW-DF2": 1.17, "r²SCAN+rVV10": 1.25, "optB88-vdW": 1.18, "RPBE": 1.15, "range": "0.10 eV, 8% of their mean size (0.08 eV without RPBE)"}, "clean": {"rev-vdW-DF2": 0.51, "r²SCAN+rVV10": 0.49, "optB88-vdW": 0.54, "RPBE": 0.61}}, "reaction_energy_eV": {"covered": {"rev-vdW-DF2": -0.66, "r²SCAN+rVV10": -0.77, "optB88-vdW": -0.7, "RPBE": -0.21, "range": "0.56 eV, 96% of their mean size (0.11 eV without RPBE)", "signs": "agree"}, "clean": {"rev-vdW-DF2": 0.43, "r²SCAN+rVV10": 0.63, "optB88-vdW": 0.37, "RPBE": 0.24}}, "rise_of_the_top_from_the_clean_face_eV": {"rev-vdW-DF2": 0.28, "r²SCAN+rVV10": 0.21, "optB88-vdW": 0.1, "RPBE": 0.62, "range": "0.52 eV, 172% of their mean size (0.18 eV without RPBE)", "signs": "agree"}, "rates": {"about": "By transition-state theory, at kT/h over the highest in free energy of the top and the two sides, with no tunnelling, diffusion or count of equivalent paths. Where two fragments meet, a constant is per site, and is to be multiplied by both coverages. The adsorbate's atoms vibrate harmonically on a rigid slab, with imaginary modes and those under 50 cm⁻¹ raised to that, which understates the entropy of what is loosely bound. They leave out the layer's own vibrations and the entropy of its arrangements.", "°C": [200, 300, 400], "forward": {"rev-vdW-DF2_zero_point_change_to_the_top_eV": 0.09, "rev-vdW-DF2_prefactor_over_the_top_at_300_°C_per_s": "3.6e+11", "log10_rate_constant_per_s": {"rev-vdW-DF2": [5.3, 6.3, 7.0], "r²SCAN+rVV10": [5.6, 6.6, 7.3], "optB88-vdW": [5.6, 6.6, 7.2], "RPBE": [0.7, 2.6, 3.8], "range": [4.9, 4.0, 3.5], "range_without_RPBE": [0.3, 0.3, 0.3]}}, "backward": {"rev-vdW-DF2_zero_point_change_to_the_top_eV": -0.02, "rev-vdW-DF2_prefactor_over_the_top_at_300_°C_per_s": "1.1e+13", "log10_rate_constant_per_s": {"rev-vdW-DF2": [0.8, 3.0, 4.5], "r²SCAN+rVV10": [-0.1, 2.2, 3.9], "optB88-vdW": [0.6, 2.8, 4.4], "RPBE": [1.0, 3.2, 4.6], "range": [1.1, 1.0, 0.7], "range_without_RPBE": [0.9, 0.8, 0.6]}}, "from_the_gas": {"about": "Of an ideal gas that is trapped at every collision, and then either leaves or takes this step, on 15 sites a nm². It assumes a free way to where the path begins, which may be a ready hole in the layer, so the real chance may be orders of magnitude lower.", "collisions_per_site_and_s_at_10_Pa": [9500.0, 8600.0, 8000.0], "log10_chance_per_collision_if_the_way_in_is_free": {"rev-vdW-DF2": [-4.2, -4.5, -4.6], "r²SCAN+rVV10": [-3.1, -3.5, -3.8], "optB88-vdW": [-2.1, -2.7, -3.1], "RPBE": [-16.8, -14.9, -13.5], "range": [14.7, 12.2, 10.4], "range_without_RPBE": [2.1, 1.8, 1.5]}}}, "in_rev-vdW-DF2": {"apart": {"Al(CH3)3*": "it lies clear of the slab; Al to a spectator's F", "Al(CH3)2*": "no bond to the slab; Al to a spectator's F (×2)", "CH3*": "C to 1 Al"}, "along_the_path": {"before": {"eV_against_the_top_on_the_structures_mesh": -0.1, "parting_Al1–C10_Å": 2.53, "bonded": "C to 1 Al; Al to a spectator's F"}, "top": {"eV_against_the_top_on_the_structures_mesh": 0.0, "parting_Al1–C10_Å": 3.26, "bonded": "C to 1 Al; Al to a spectator's F"}, "after": {"eV_against_the_top_on_the_structures_mesh": -0.55, "parting_Al1–C10_Å": 4.0, "bonded": "C to 1 Al; Al to a spectator's F (×2)"}}, "at_the_top": {"bonds_to_the_slab_Å": {"C10–Al(s)": [1.99]}, "own_bonds_Å": {"Al1–C2": 1.94, "Al1–C6": 1.94}, "bader_charge_e": 0.25, "bader_charges_e": {"Al1": 2.31, "C2": -0.76, "C6": -0.75, "C10": -0.66}, "work_function_eV": {"the_layer_alone": 6.12, "with_it": 4.95}, "wavenumbers_cm-1": "43i 46 70 101 132 133 157 166 172 190 242 344 476 584 588 636 638 691 701 732 741 1146 1197 1198 1393 1394 1399 1404 1411 1423 2901 2939 2942 2972 3007 3009 3028 3037 3054", "to_the_nearest_spectators_Å": ["Al1–F(l) 1.76", "H11–F(l) 2.33", "C10–F(l) 2.77"], "structure_Å": "Al1 0.00 0.00 2.76; C2 -0.38 -1.74 3.52; H3 -1.28 -2.19 3.07; H4 -0.51 -1.69 4.61; H5 0.45 -2.43 3.32; C6 0.79 1.60 3.50; H7 0.53 1.71 4.56; H8 1.89 1.54 3.43; H9 0.48 2.51 2.96; C10 -2.80 1.48 1.98; H11 -1.92 2.09 2.18; H12 -2.69 0.47 2.42; H13 -3.65 1.94 2.51; Al(s) -3.32 1.24 0.08; F(l) -0.46 0.05 1.05; F(l) -0.66 3.14 0.53; F(l) -4.53 -0.07 0.48"}}, "notes": ["Al(CH3)3* is bound differently on the clean face (Al to 4 Al and 1 Ru; C to 1 Al (×2)), so the two faces' values are of unlike states.", "Al(CH3)2* is bound differently on the clean face (Al to 4 Al and 1 Ru; C to 1 Al), so the two faces' values are of unlike states.", "The two faces' tops are bound in unlike ways, so their difference includes a change of path."], "doubts": ["The barrier to getting through the layer from the gas has no estimate here, and may be what limits this step."], "notes_on_the_results": {"doubts": ["Al(CH3)3*, with the layer, moves an atom of the slab by about 0.95 Å, so it doesn't simply lie on the face as that was cut.", "Al(CH3)2*, with the layer, moves an atom of the slab by about 0.95 Å, so it doesn't simply lie on the face as that was cut.", "CH3*, with the layer, moves an atom of the slab by about 1.23 Å, so it doesn't simply lie on the face as that was cut.", "The top, with the layer, moves an atom of the slab by about 1.09 Å, so it doesn't simply lie on the face as that was cut."]}, "run_times": ["a search for a fragment's layers with the learned potential PET-MAD (109 atoms): 2,915 s on 16 vCPUs (AMD EPYC).", "anneals by molecular dynamics, and relaxations with a learned potential, and not DFT (100 atoms): 97 s on one shared H100.", "relaxations with a learned potential, and not DFT (100 atoms): 1 s on one shared H100.", "rev-vdW-DF2 relaxation of a slab in our DFT code, 5 runs (100 atoms): 59 to 102 s each on 16 vCPUs (AMD EPYC).", "rev-vdW-DF2 single point on a slab in our DFT code, with a search for lower electronic states, 4 runs (100 to 113 atoms): 54 to 851 s each on 16 vCPUs (AMD EPYC, Intel Xeon).", "a search for a fragment's poses with the learned potential PET-MAD (97 atoms): 335 s on 16 vCPUs (AMD EPYC).", "a search for a step's saddles with the learned potential PET-MAD, 2 runs (97 to 113 atoms): 1,321 to 4,156 s each on 16 vCPUs (AMD EPYC, Intel Xeon).", "a search for a fragment's poses among spectators with the learned potential PET-MAD (113 atoms): 1,188 s on 16 vCPUs (AMD EPYC).", "rev-vdW-DF2 search for a saddle and its ends in our DFT code, with the learned potential PET-MAD choosing the steps (113 atoms): 1,416 s on 16 vCPUs (Intel Xeon).", "r²SCAN+rVV10 single point on a slab in our DFT code, with a search for lower electronic states, 2 runs (100 to 113 atoms): 118 to 218 s each on 16 vCPUs (AMD EPYC, Intel Xeon).", "optB88-vdW single point on a slab in our DFT code, with a search for lower electronic states, 2 runs (100 to 113 atoms): 62 to 73 s each on 16 vCPUs (AMD EPYC, Intel Xeon).", "RPBE single point on a slab in our DFT code, with a search for lower electronic states, 2 runs (100 to 113 atoms): 62 to 104 s each on 16 vCPUs (Intel Xeon).", "rev-vdW-DF2 force constants of an adsorbate by finite differences in our DFT code, 3 runs (113 atoms): 319 to 825 s each on 16 vCPUs (AMD EPYC, Intel Xeon)."]}